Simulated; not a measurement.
{"formula": "Sr4CaMn2O6S2", "space_group": "P-4m2", "property": "magnetic moments under pressure", "method": {"name": "r²SCAN, from cells of slightly less and more volume with the shape and atoms relaxed, at 0 K", "program": "dft", "known_error": "In our tests of r²SCAN on three strongly magnetic metals, the net moment's fall with pressure was within 12% of the measured one in two of them, but three times too small in YFe₂, and in 29 crystals whose d ln m/d ln V was 1 or more, another meta-GGA found no magnetic order in half, and typically differed by a factor of two in the rest."}, "notes": ["The remaining notes are on the crystal's structure and ground state.", "Without a U, r²SCAN can turn an insulating oxide or halide with moments into a metal.", "r²SCAN can give a metal moments that are too large, or that the real one lacks, and can choose the wrong order."], "caution": "The crystal's structure or ground state is in some doubt; see the notes after the results.", "structure": {"cell": {"a": 3.86, "c": 16.893}, "sites": [["Sr", "2g", 0, 0.5, 0.2041], ["Sr", "2g", 0, 0.5, 0.4199], ["Ca", "1a", 0, 0, 0], ["Mn", "2g", 0, 0.5, 0.6821], ["O", "2e", 0, 0, 0.3015], ["O", "2f", 0.5, 0.5, 0.3017], ["O", "2g", 0, 0.5, 0.5652], ["S", "2g", 0, 0.5, 0.8882]], "relaxed_in": "r²SCAN", "starting_structure": "a calculated one from the Materials Project"}, "values": {"log_moment_slope_with_log_volume": 0.11, "hydrostatic_bulk_modulus_GPa": 88.6}, "ground_state": {"method": "r²SCAN", "program": "dft", "energy_above_hull_meV_per_atom": 93, "magnetic_order": "ferromagnetic", "kind_of_order_is_decided_in_this_method": false}, "notes_on_the_results": {"notes": ["With 2% less and more volume (steps of 0.02 in ln V), and the shape and atoms relaxed, in the same magnetic order, the pressure changes by +1.86 and −1.69 GPa, which is a bulk modulus of 88.6 GPa. Each 1% of volume changes a by 0.31% and c by 0.38%.", "The integral of the spin density's size, which is 0.56 μB per atom, changes by −0.22% when squeezed and by +0.22% when stretched, so d ln m/d ln V is 0.11. The net moment doesn't change.", "The remaining notes are on the crystal's structure and ground state.", "The magnetic order is undecided, since the lowest states are too close to rank with confidence.", "The ground state's Fermi level lies about 0.8 eV above a gap of about 0.4 eV, with 2 electrons between them for every 15 atoms."]}, "run_times": {"this_property": ["r²SCAN relaxation in a fixed cell, 7 runs (15 atoms, 324 k-points, spin-polarised): from 30 s (2 steps) to 47 s (5 steps) on 16 vCPUs (AMD EPYC), summing to 4.8 min."]}}